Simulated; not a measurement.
{"formula": "RbCuO", "space_group": "I4/mmm", "property": "spin–orbit splittings at the band edges", "method": {"name": "r²SCAN with spin–orbit coupling", "program": "dft", "known_error": "In our tests on 11 semiconductors with no atom heavier than tellurium, r²SCAN's split-off energies were typically 5% under the measured ones (in Carrier and Wei, arXiv:cond-mat/0403409), while its gaps are usually too narrow, and its spin splittings have had only one test against measurement (Sakano et al., arXiv:1205.3005)."}, "notes": ["The bands, and so the gap, were made self-consistent with spin–orbit coupling, with no atom moved.", "The crystal has an inversion, which with time reversal keeps every level twofold, so no band's spins are split.", "Coordinates of k are in the reciprocal axes of the conventional cell.", "The remaining notes are on the crystal's structure and ground state.", "r²SCAN puts Cu's and Ag's filled d levels too high, so such a compound's gap is typically 0.8 to 1.5 eV too narrow, and can close."], "structure": {"cell": {"a": 9.477, "c": 5.822}, "sites": [["Rb", "8i", 0.3047, 0, 0], ["Cu", "8h", 0.3645, 0.3645, 0], ["O", "8j", 0.2286, 0.5, 0]], "relaxed_in": "r²SCAN", "starting_structure": "a measured one from the Crystallography Open Database"}, "values": {"r²SCAN_gap_without_the_coupling_eV": 1.49, "r²SCAN_gap_with_the_coupling_eV": 1.49, "valence_top_at": "near k = (0.92, 0.08, 0)", "conduction_bottom_at": "Γ", "valence_spin_splitting_meV": 0, "valence_spin_splitting_coefficient_α_eV_Å": 0, "conduction_spin_splitting_meV": 0, "conduction_spin_splitting_coefficient_α_eV_Å": 0}, "ground_state": {"method": "r²SCAN", "program": "dft", "energy_above_hull_meV_per_atom": 0, "magnetic_order": "none"}, "notes_on_the_results": {"notes": ["Without the coupling, neither edge is a threefold level that lies clear of the other bands, so no split-off energy is given."]}, "run_times": {"this_property": ["r²SCAN+SOC single point with band energies (12 atoms, 32 k-points, with a search for the band edges over many further k-points): 10 s on 16 vCPUs (AMD EPYC)."]}}